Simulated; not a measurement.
{"formula": "Rb3VO(CO3)(O2)2", "space_group": "Cm", "property": "surface energy and band edges", "of": {"face": "(1 1 0)", "terminations": ["half a plane of Rb, with O at 0.61 Å beneath it as cut", "half a plane of Rb, with O at 0.95 Å beneath it as cut"]}, "method": {"name": "r²SCAN on a slab", "program": "dft"}, "notes": ["The cut leaves half of one plane on each side, and a face that ends in a whole plane can have very different values.", "The cut breaks 23.6 Rb–O (2.80 to 3.57 Å) bonds per nm², for the two new faces together.", "The slab's two sides differ, so its energy and stress are their means, and any pair of numbers is in the order of the terminations.", "The slab is bare and stoichiometric. A learned potential (PET-OMat) chose its cut.", "The remaining notes are on the crystal's structure and ground state.", "In a chromate or an alkali metal's vanadate, the gap in r²SCAN can be too wide, as four were by 15 to 23% in our tests."], "caution": "Some of these results are doubtful; see the notes after them.", "values": {"mean_surface_energy_J_per_m2": null, "ionisation_energy_eV": null, "electron_affinity_eV": null}, "structure": {"cell": {"a": 9.122, "b": 9.632, "c": 5.845, "beta": 122.93}, "sites": [["Rb", "2a", 0, 0, 0], ["Rb", "4b", 0.0328, 0.282, 0.5473], ["V", "2a", 0.4025, 0, 0.9114], ["C", "2a", 0.7346, 0, 0.252], ["O", "2a", 0.2982, 0, 0.581], ["O", "2a", 0.6387, 0, 0.3513], ["O", "2a", 0.6465, 0, 0.9827], ["O", "2a", 0.8986, 0, 0.3937], ["O", "4b", 0.2925, 0.1334, -0.0013], ["O", "4b", 0.4251, 0.199, 0.9722]], "relaxed_in": "r²SCAN", "starting_structure": "a calculated one from the Open Quantum Materials Database", "slab": {"atoms": 78, "thickness_A": 18.0, "surface_cell": {"a": 6.63, "b": 11.08, "gamma": 78.2}}}, "ground_state": {"method": "r²SCAN", "program": "dft", "energy_above_hull_meV_per_atom": 51, "magnetic_order": "none"}, "notes_on_the_results": {"notes": ["Those differ slightly, which adds to the error of any difference between the runs, and can by itself fail a check.", "As cut, the slab has an electric field inside, from a polar cut or from charge that passes between its sides, and it wasn't relaxed. Another termination of this face needn't have one. Such a field tilts a slab's levels, and makes its energy depend on its thickness. So its figures are unreliable, and none is given as a value."], "on_the_method": {"known_error": "None applies, since it gives no value."}}, "run_times": {"this_property": ["The learned potential PET-OMat, first guess at the structure, which DFT may not use (13 atoms): 8 s on 4 vCPUs (AMD EPYC).", "The learned potential PET-OMat, screening and relaxations of candidate slabs, 5 runs (at most 128 atoms): from 2.7 min (1 face) to 10 min (12 faces) on 16 vCPUs (AMD EPYC), summing to 24 min.", "r²SCAN relaxation in a fixed cell, 2 runs (9 k-points, cell with vacuum, 8 steps): 30 s (39 atoms) and 47 s (65 atoms) on 16 vCPUs (AMD EPYC).", "r²SCAN single point, 9 runs: from 10 s (26 atoms, 40 k-points) to 2.4 min (130 atoms, 6 k-points, cell with vacuum) on 16 vCPUs (AMD EPYC), summing to 6.6 min.", "r²SCAN single point, 5 runs: from 13 s (13 atoms, 80 k-points) to 25 s (39 atoms, 6 k-points, cell with vacuum) on 4 vCPUs, summing to 84 s.", "r²SCAN single point with band energies (65 atoms, 12 k-points, bands at 29 k-points, cell with vacuum): 63 s on 16 vCPUs (AMD EPYC).", "r²SCAN single point with band energies, 2 runs (13 atoms, bands at 1 k-point): 9 s (36 k-points) and 11 s (45 k-points) on 4 vCPUs (Intel Xeon).", "HSE06 single point with band energies (13 atoms, 45 k-points, bands at 3 k-points): 20 s on 16 vCPUs (AMD EPYC).", "HSE06 single point (39 atoms, 6 k-points, cell with vacuum): 50 s on 16 vCPUs (AMD EPYC).", "r²SCAN single point, 2 runs (65 atoms, cell with vacuum): 3.7 min (12 k-points) and 16 min (72 k-points) on 16 vCPUs.", "Together these used 14 vCPU-hours.", "These runs were for 6 cuts of its faces together."]}}